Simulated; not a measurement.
{"fragment": "cyclo[CCCHCHCH]", "formula": "C5H3", "face": "Mo₃Si(110)", "about": "Part of a network of reactions for the thermal atomic layer deposition of Mo3Si on itself. The slab was cut from the crystal at rev-vdW-DF2's lattice (a = 4.891 Å), and is 6.7 Å thick, with its lowest 44% of atoms held and Si outermost. In rev-vdW-DF2 it had the lowest surface energy of 15 endings of 5 low-index faces that aren't polar, each in its smallest cell, at chemical potentials midway between those of the film's equilibria with its two neighbouring solids. In rev-vdW-DF2's tests of this slab with Cl, CO and an adatom, a finer k-mesh than the energies' moved an energy of adsorption by up to 0.008 eV (0.5%), a wider cell (where the site was the same) by 0.005 eV (0.3%), and more held layers by 0.05 eV (3.1%), where the percentages are of those energies' mean size.", "method": "Plane-wave PAW DFT. rev-vdW-DF2 made the structures and vibrations, from starts that learned potentials proposed, and r²SCAN+rVV10, optB88-vdW and RPBE are single points on those structures. optB88-vdW is close kin to rev-vdW-DF2, so their agreement shows little, and RPBE has no dispersion, so it binds large fragments too weakly. A star marks what is adsorbed. Each fragment is alone in its cell on a clean face, where a film that grows is crowded and rough. Energies are electronic, with no zero-point energy unless they say so. The slab is Mo48Si24, with its lowest 32 atoms held, in a cell of 1.35 nm² by 25 Å, with a dipole correction. Its k-mesh is 2×2 shifted for structures and 3×3 shifted for energies, which are extrapolated from a Gaussian smearing of 0.2 eV. Each energy had a search for lower electronic states. rev-vdW-DF2's also tested for a magnet, and the other methods have spin only where it found one. Free molecules and solids were relaxed in rev-vdW-DF2 too, in cells and meshes of their own, and each method has one cutoff for them and the slab. Atoms count as bonded within 1.22 times the sum of their covalent radii plus 0.1 Å, and hollows of different stacking aren't told apart. Wavenumbers are with the slab held still, so by the reduced mass the stretch of a bond to one of its atoms is too low, by up to about half where that atom is much the lighter.", "search": "The learned potential PET-MAD relaxed 112 starts, which were made by docking it at random sites. It then tried 96 changes to the lowest. Another learned potential relaxed 144 more starts. DFT relaxed 5 of the proposed structures.", "known_errors": ["Against 9 binding energies of H, O and small molecules on Ru, Rh and Ir, derived from measurements, the mean absolute error was 0.33 eV (29% of the mean size) in rev-vdW-DF2, 0.49 (43%) in r²SCAN+rVV10, 0.33 (29%) in optB88-vdW and 0.29 (25%) in RPBE. In rev-vdW-DF2, all of them were too strong. RPBE's error is mostly that of NH₃ and two alkanes, which it binds too weakly or not at all. In rev-vdW-DF2, 7 differences between them of over 0.2 eV (0.61 on average) were 25% off, and 100% had the right sign. So rev-vdW-DF2 missed our pass mark (0.2 eV and 25%, with differences under 50% off and 85% right in sign). Trends between faces are barely tested. No measured case had a halogen, a precursor or a large ligand, or was on Mo or a compound.", "A random 75 early fragments were searched again, about three times as hard and from another seed. In rev-vdW-DF2 that found a state over 0.1 eV lower (3% of a mean formation energy) in 6 of them, by at most 0.8 eV. The larger ones among them had had about 50 to 65 starts on PET-MAD, where later ones have 112."], "first_starts_that_became_something_else_on_PET-MAD": {"cyclo[CCCHCCH]* + H*": 2}, "formation_energy_eV": {"reaction": "5 CH4(g) → cyclo[CCCHCHCH]* + 8.5 H2(g)", "rev-vdW-DF2": 5.85, "r²SCAN+rVV10": 6.66, "optB88-vdW": 5.84, "RPBE": 7.17, "range": "1.33 eV, 21% of their mean size (0.82 eV without RPBE)", "signs": "agree"}, "in_rev-vdW-DF2": {"bonded": "C to 1 Mo and 1 Si (×2)", "bonds_to_the_slab_Å": {"C1–Si(s)": [1.97], "C1–Mo(s)": [2.23], "C2–Si(s)": [1.97], "C2–Mo(s)": [2.23]}, "own_bonds_Å": {"C1–C2": 1.51, "C2–C3": 1.42, "C3–H4": 1.09, "C3–C5": 1.4, "C5–H6": 1.09, "C1–C7": 1.42, "C5–C7": 1.4, "C7–H8": 1.09}, "bader_charge_e": -1.54, "bader_charges_e": {"C1": -0.8, "C2": -0.8, "C3": -0.03, "H4": 0.05, "C5": -0.03, "H6": 0.04, "C7": -0.03, "H8": 0.05}, "work_function_eV": {"clean": 4.7, "with_it": 4.37}, "d_band_centre_of_the_bonded_atoms_when_clean_eV": -0.28, "largest_move_of_a_slab_atom_Å": 0.16, "wavenumbers_cm-1": "46 131 179 222 272 296 560 593 746 809 836 848 904 959 1052 1081 1100 1204 1274 1393 1420 3098 3103 3129", "poses_and_their_eV_above_it_on_the_structures_mesh": [["C to 1 Mo and 1 Si (×2)", 0.0], ["C to 1 Mo and 1 Si; C to 2 Mo; C to 1 Mo (×3)", 0.23], ["C to 1 Mo and 1 Si (×2)", 0.26]], "structure_Å": "C1 0.00 0.00 1.23; C2 -0.88 -1.22 1.23; C3 -1.12 -1.53 2.60; H4 -1.79 -2.32 2.95; C5 -0.44 -0.61 3.42; H6 -0.44 -0.61 4.50; C7 0.24 0.31 2.60; H8 0.91 1.09 2.95; Mo(s) -0.80 1.00 -0.59; Si(s) 1.55 0.03 0.01; Mo(s) -0.08 -2.22 -0.59; Si(s) -2.43 -1.26 0.01"}, "run_times": ["a search for a fragment's poses with the learned potential PET-MAD (80 atoms): 587 s on 16 vCPUs (Intel Xeon).", "relaxations with a learned potential, and not DFT (80 atoms): 16 s on one shared H100.", "rev-vdW-DF2 relaxation of a slab, 6 runs (72 to 80 atoms): 31 to 407 s each on 16 vCPUs (AMD EPYC, Intel Xeon).", "rev-vdW-DF2 single point on a slab, with a search for lower electronic states, 3 runs (72 to 80 atoms): 15 to 277 s each on 16 vCPUs (AMD EPYC).", "r²SCAN+rVV10 single point on a slab, with a search for lower electronic states, 2 runs (72 to 80 atoms): 108 to 147 s each on 16 vCPUs (AMD EPYC).", "optB88-vdW single point on a slab, with a search for lower electronic states, 2 runs (72 to 80 atoms): 43 to 53 s each on 16 vCPUs (AMD EPYC).", "RPBE single point on a slab, with a search for lower electronic states, 2 runs (72 to 80 atoms): 35 to 197 s each on 16 vCPUs (AMD EPYC, Intel Xeon).", "rev-vdW-DF2 force constants of an adsorbate by finite differences in the DFT code, 2 runs (80 atoms): 448 to 1,266 s each on 16 vCPUs (Intel Xeon)."]}